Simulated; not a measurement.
{"formula": "Ca2SnSb4", "space_group": "P-4m2", "property": "orbital make-up of the electronic states", "method": {"name": "r²SCAN+rVV10, with Löwdin's projections of the states", "program": "our DFT code", "known_error": "In our tests on 61 crystals, our DFT code and VASP agreed within 0.05 eV on a centre and 1 point on a share nine times in ten, but another choice of orbitals often changes a share by 10 to 60% of itself, and typically moves a centre by 0.1 eV, or by 0.3 for an early metal's d and 0.7 for a metal's p."}, "notes": ["Our DFT code projects the states on free atoms' orbitals, made orthogonal by Löwdin's method, and our own script averages over energy, so counts and shares are approximate.", "A shell's centre is the mean energy of the middle 80% of its filled states, over all its element's atoms, and its marks are the means around their 10% and 90% points. Its count includes its share of the bonds, so a formally empty shell has one too.", "Energies are from the Fermi level, and states are counted down to −17 eV. A shell may have gaps between its marks, so its centre is a mean and needn't be a level. Weight in a distant band can pull a mark far out, and the centre too.", "Densities of states are of both spins, and are converged to about 5%, except beside narrow peaks and in dips. Those at the Fermi level are averaged over about 0.1 eV, so beside a steep edge they take in its tail.", "The rest of the states lies in shells that aren't named, such as most elements' outer s, or in no orbital, as between the atoms. Most metals' empty p shells aren't projected on, so their neighbours' counts and shares take in part of that weight.", "The empty d shell of Ca is projected on for the shares, and not for the counts.", "The d shell of Ca is wide enough to take in part of the neighbours' states, so its weight at the Fermi level can be too high.", "These states are calculated without spin–orbit coupling, which would split Sb 5p and Sn 5p."], "structure": {"cell": {"a": 4.324, "c": 11.179}, "sites": [["Ca", "2g", 0, 0.5, 0.2752], ["Sn", "1a", 0, 0, 0], ["Sb", "1c", 0.5, 0.5, 0.5], ["Sb", "1d", 0, 0, 0.5], ["Sb", "2g", 0, 0.5, 0.8317]], "relaxed_in": "r²SCAN+rVV10", "starting_structure": "a calculated one from the Alexandria database"}, "values": {"filled_shells": {"Sn 5s": {"electrons_per_atom": 1.4, "centre_eV": -8.13, "lower_mark_eV": -10.9, "upper_mark_eV": -4.8}, "Sn 5p": {"electrons_per_atom": 2.5, "centre_eV": null, "lower_mark_eV": null, "upper_mark_eV": -1.8}, "Sb 5s": {"electrons_per_atom": 1.7, "centre_eV": -9.16, "lower_mark_eV": -11.1, "upper_mark_eV": -4.6}, "Sb 5p": {"electrons_per_atom": 3.8, "centre_eV": -2.48, "lower_mark_eV": -5.9, "upper_mark_eV": -0.7}}, "states_at_the_fermi_level_per_eV_per_atom": 0.31, "mean_states_per_eV_per_atom_in_ranges_from_the_fermi_level": {"−1.5 to 0 eV": 0.5, "−0.3 to 0 eV": 0.25, "0 to 0.3 eV": 0.3, "0 to 1.5 eV": 0.37}, "shares_at_the_fermi_level_percent": {"Sb 5p": 56, "Ca 3d": 24, "Sn 5s": 9, "Sb 5s": 2, "Sn 5p": 2, "the rest": 5}, "states_at_the_fermi_level_per_eV_per_atom_of_its_element": {"Ca 3d": 0.27, "Sn 5s": 0.2, "Sn 5p": 0.048, "Sb 5s": 0.013, "Sb 5p": 0.31}}, "ground_state": {"method": "r²SCAN+rVV10", "program": "our DFT code", "energy_above_hull_meV_per_atom": 53, "magnetic_order": "none"}, "notes_on_the_results": {"notes": ["Part of Sn 5p lies far down, among the s bands, which pull its lower mark down to −9.6 eV, and can pull its centre too, which comes out at −4.00 eV, so neither is given as a value.", "Within 1.5 eV of the Fermi level the density of states, per eV and atom and averaged over about 0.1 eV, is highest (0.70) at the upper end of that range. Within 1.5 eV of the Fermi level it is lowest (0.24) at −0.20 eV."]}, "run_times": {"this_property": ["Our DFT code, r²SCAN+rVV10 single point with density of states, 2 runs (7 atoms, 256 k-points, 1,350-point k-mesh for the density of states): 22 s each on 16 vCPUs (AMD EPYC).", "Of these, the runs added for the analysis of the shells (methods run: r²SCAN+rVV10) used 5.9 vCPU-minutes.", "Of these, the runs added for the analysis of the Fermi level (methods run: r²SCAN+rVV10) used 5.9 vCPU-minutes.", "A calculation may also rest on runs that weren't added for it."]}}